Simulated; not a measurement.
{"series": "The hops that limit the travel of guests with a vacancy of C in diamond, at the charge -2", "what_changes": "the guest", "about": "These values are gathered from the members' own records, and the series may have further members that aren't given here. A pair of members is compared in the methods that have both. The methods disagree on it if two put it in opposite orders, each by more than any stated margin, and it's otherwise too close to tell if one is within that margin. Signs are counted likewise. A percentage is null where the mean size is within the margin. Agreement between methods doesn't show that they're right.", "quantities": [{"quantity": "the migration volume, in Å³", "methods_and_checks": ["Plane-wave PAW DFT, from supercells' stresses, with each method on its own lattice. This kind missed its check against measurements. The main methods missed five measured migration volumes, all small, by 93% of their mean size on average. Only one was in a host with a gap, germanium, where r²SCAN has the right sign but over twice the size. No saddle's anisotropy was checked. A migration volume can depend on the supercell's size, mostly in oxides and Ge. In r²SCAN a larger supercell changed 13 of 77 migration volumes by over 10% and 0.5 Å³, with a median of 19% among those. Ten of them were among the 32 in oxides, and two among the five in Ge."], "members": [{"member": "B on a site of C paired with a vacancy of C", "note": "The atom that moves most is C. In the search this pair lay above its separated parts at every Fermi level, so it isn't bound, and would last only while they can't move.", "r²SCAN": -0.3, "HSE06": -0.3, "PBEsol": -0.6}, {"member": "Ga on a site of C paired with a vacancy of C", "note": "The atom that moves most is Ga.", "r²SCAN": 5.4, "HSE06": 5.1, "PBEsol": 5.2}, {"member": "Ge on a site of C paired with a vacancy of C", "note": "The atom that moves most is Ge.", "r²SCAN": 5.4, "HSE06": 5.2, "PBEsol": 5.3}, {"member": "In on a site of C paired with a vacancy of C", "note": "The atom that moves most is In.", "r²SCAN": 6.2, "HSE06": 5.9, "PBEsol": 6.0}, {"member": "Si on a site of C paired with a vacancy of C", "note": "The atom that moves most is C.", "r²SCAN": 3.4, "HSE06": 3.1, "PBEsol": 3.2}, {"member": "Sn on a site of C paired with a vacancy of C", "note": "The atom that moves most is Sn.", "r²SCAN": 6.0, "HSE06": 5.7, "PBEsol": 5.8}], "agreement": {"margin": 0.7, "all methods": {"on_each_member's_sign": {"agree": 5, "disagree": 0, "too_close_to_tell": 1}, "on_each_pair's_order": {"agree": 10, "disagree": 0, "too_close_to_tell": 5}}, "HSE06 against r²SCAN": {"on_each_member's_sign": {"agree": 5, "disagree": 0, "too_close_to_tell": 1}, "on_each_pair's_order": {"agree": 10, "disagree": 0, "too_close_to_tell": 5}, "mean_difference": -0.233, "mean_absolute_difference_as_percent_of_the_mean_size": 5.2, "mean_absolute_difference_in_changes_between_members_as_percent_of_their_mean_size": 4.5}, "PBEsol against r²SCAN": {"on_each_member's_sign": {"agree": 5, "disagree": 0, "too_close_to_tell": 1}, "on_each_pair's_order": {"agree": 10, "disagree": 0, "too_close_to_tell": 5}, "mean_difference": -0.2, "mean_absolute_difference_as_percent_of_the_mean_size": 4.5, "mean_absolute_difference_in_changes_between_members_as_percent_of_their_mean_size": 2.5}}}]}